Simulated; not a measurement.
{"material": "amorphous SiO₂/largely crystalline HfO₂ with an oxide layer of 50% B and 50% Mg", "family": "dipole layers between amorphous silica and largely crystalline hafnia", "design": {"dopant": "Mg", "codopant": "B", "share": 50}, "added_cations_1e14_per_cm2": {"B": 3.63, "Mg": 3.63}, "method": "Learned potentials made this structure. NEP89 quenched the two films, and PET-MAD relaxed them, and then, with every mass set to 25 u, melted the middle of the stack at 5000 K, held it at 3200 K for 4.5 ps, cooled it to 1400 K in 9 ps and then to 100 K, and relaxed it. r²SCAN at 500 eV (PAW, Γ point, dipole correction) then relaxed it for up to 12 steps, towards 0.12 eV/Å. Atoms tagged 0 stayed where the potentials put them, and those tagged 2 moved as one body. The undoped stacks' and crystalline oxides' values were calculated beforehand in the DFT code, with the same PAW files. A threshold shift is the vacuum step of a blank, which is the same stack with a layer of HfO₂, less this stack's.", "check_against_measurements": "This method missed its check: for six elements, differences between mean shifts were 0.32 V off, where 0.25 was allowed and predicting no change gives 0.44. That supports a large change's direction, and not its size. The other quantities are unchecked.", "limits": "There is no silicon channel, gate metal or fixed charge, and the layer was put at the interface by hand. The potentials have no explicit long-range electrostatics. PET-MAD's energies favour large dipoles more than r²SCAN's do, so it probably exaggerates differences between layers. The slab's free faces can set its gap. The melt's height is fixed by an assumed volume for each oxide, which the added thickness mostly repeats.", "note": "This is one small glass. Its step scatters from glass to glass by 0.6 to 1.2 V, depending on the layer, so only the mean of many is a prediction. A state's shares are as the DFT code divides it among the atoms, and another division would give other shares.", "zero_of_the_shifts": "The blank only adds HfO₂ to HfO₂, which should shift nothing, yet its vacuum step lies 0.26 ± 0.05 V from that of the stack with no layer, for an unknown cause. So the zero of these shifts is unsure by about that much, and those from the blank were mostly more negative than the measured ones. This layer's mean shift is negative from the blank and positive from the stack with no layer, so the calculation doesn't show which way it moves a threshold.", "threshold_shift_of_all_cells_V": {"mean": -0.23, "standard_error": 0.079, "cells": 127, "mean_from_the_stack_with_no_layer": 0.039}, "r2SCAN": {"vacuum_step_hafnia_less_silica_eV": -1.14, "slab_gap_eV": 4.583, "highest_filled_state_shares": {"Si": 0.0, "O": 0.95, "Hf": 0.05, "B": 0.0, "Mg": 0.0}, "lowest_empty_state_shares": {"Si": 0.0, "O": 0.4, "Hf": 0.6, "B": 0.0, "Mg": 0.0}, "threshold_shift_V": -0.101, "largest_force_left_eV_per_angstrom": 0.109, "dopants": {"B": {"effective_coordination_number": 2.96, "oxygen_bond_angstrom": 1.367, "share_of_its_oxygens_on_Si": 0.27, "share_of_its_oxygens_on_Hf": 0.64}, "Mg": {"effective_coordination_number": 4.62, "oxygen_bond_angstrom": 2.045, "share_of_its_oxygens_on_Si": 0.44, "share_of_its_oxygens_on_Hf": 0.67}}, "Si_O_Si_bridges": 43, "oxygens_on_one_Si": 10, "O_O_bonds": 0}, "structure_from_the_learned_potentials": {"cell_angstrom": [10.5, 10.5, 28.0], "elements": "Si Si O O O O Si Si O Si Si Si O O Si O O O O O Si Si Si O Si Si O O Si Si O Si O O O O O Si Si O O O O O O O O O O O Si O Si O O O Si O O O Si O O O O O O O O Si Si O O O O O Hf Hf Hf O O O Hf O O O O O Hf O Hf O Hf O O O O Hf O O Hf O Hf Hf Hf O O Hf Hf O Hf O O O O O Hf O O O O O Hf Hf Hf O Hf O Hf O O O O O O Hf O O O O O Hf O Hf O B B B O O Mg O B O Mg Mg O Mg O O O O", "tags": "111011101000100000101010100111110001000011100110010010100101111001100101112111111212122221212121122212221112112222121112212121122211112222221121111111111111111111", "positions_angstrom": [[1.269, 1.951, 14.232], [8.056, 1.078, 9.082], [1.874, 5.652, 9.346], [2.651, 1.291, 7.065], [4.545, 9.198, 13.294], [8.731, 9.028, 12.079], [5.43, 9.03, 11.958], [8.625, 1.405, 5.956], [8.55, 6.403, 11.655], [2.862, 2.906, 6.996], [1.826, 6.92, 8.349], [10.411, 3.842, 5.906], [4.814, 4.348, 13.235], [6.499, 3.457, 7.229], [7.624, 4.631, 7.273], [4.256, 3.054, 6.074], [7.015, 5.874, 6.449], [8.949, 10.359, 5.533], [4.183, 1.185, 16.826], [7.37, 8.236, 5.408], [8.105, 0.038, 11.892], [3.783, 0.12, 7.103], [2.815, 4.442, 9.784], [3.461, 9.398, 6.072], [7.843, 7.791, 11.513], [7.291, 8.768, 8.614], [8.755, 1.414, 7.599], [8.051, 2.26, 15.594], [8.794, 1.024, 14.833], [7.607, 3.902, 10.091], [8.411, 0.9, 13.225], [4.936, 3.872, 11.615], [2.096, 7.242, 5.203], [6.136, 8.044, 7.724], [7.091, 1.838, 5.47], [0.916, 3.203, 13.22], [9.135, 4.276, 6.819], [0.604, 6.722, 5.69], [6.324, 7.329, 6.26], [3.176, 3.6, 8.454], [3.207, 9.852, 15.595], [10.41, 1.352, 14.872], [7.318, 2.433, 9.508], [7.843, 4.937, 8.837], [9.776, 2.42, 5.324], [7.558, 7.976, 9.946], [1.948, 8.22, 9.356], [1.421, 3.504, 6.489], [3.222, 7.095, 7.525], [8.914, 3.884, 11.057], [3.409, 7.758, 6.047], [8.639, 8.682, 7.655], [9.313, 5.08, 12.064], [4.869, 7.239, 5.538], [4.502, 8.646, 10.657], [10.0, 7.893, 5.425], [8.78, 8.806, 6.006], [2.526, 10.173, 11.042], [7.026, 10.352, 8.862], [6.413, 4.24, 11.096], [1.461, 4.402, 12.318], [6.92, 5.205, 13.609], [1.986, 3.569, 10.959], [5.224, 0.85, 6.878], [3.758, 9.966, 8.564], [9.19, 4.856, 13.664], [4.083, 4.915, 10.644], [0.204, 5.249, 5.069], [0.657, 6.54, 7.307], [3.155, 9.24, 9.891], [5.748, 2.313, 6.357], [8.794, 0.648, 10.509], [0.356, 5.413, 11.786], [6.296, 2.661, 19.264], [7.951, 2.514, 22.925], [8.426, 10.15, 15.637], [7.301, 6.022, 17.321], [4.842, 4.293, 18.743], [4.817, 7.809, 18.722], [2.132, 5.803, 15.373], [6.168, 4.247, 17.153], [2.701, 6.018, 22.919], [10.243, 7.954, 18.762], [10.393, 2.517, 22.868], [3.792, 2.479, 18.928], [7.953, 6.012, 22.92], [2.695, 9.518, 22.923], [10.347, 7.769, 20.911], [9.098, 7.766, 22.498], [1.382, 0.751, 17.362], [6.511, 9.514, 21.398], [1.125, 2.514, 19.295], [9.099, 0.763, 22.5], [0.696, 6.015, 19.174], [7.624, 4.26, 21.108], [2.015, 0.886, 13.29], [6.299, 9.374, 19.19], [3.845, 0.765, 22.498], [5.097, 0.764, 20.913], [7.626, 0.761, 21.112], [2.419, 2.508, 17.409], [5.098, 7.763, 20.911], [3.845, 7.766, 22.495], [3.847, 4.266, 22.5], [0.012, 0.725, 18.799], [4.989, 6.176, 14.708], [9.235, 2.261, 18.444], [1.262, 6.018, 21.392], [7.46, 9.441, 17.251], [3.573, 7.567, 16.953], [6.511, 6.012, 21.397], [7.625, 7.765, 21.11], [5.097, 4.264, 20.915], [10.348, 0.765, 20.912], [1.05, 9.475, 19.322], [10.394, 6.018, 22.865], [2.175, 6.024, 17.451], [6.787, 0.829, 17.644], [3.577, 4.304, 17.05], [2.375, 7.769, 21.104], [2.376, 0.768, 21.107], [3.834, 9.614, 18.638], [6.51, 2.511, 21.398], [7.528, 2.724, 17.47], [1.259, 9.518, 21.393], [8.516, 7.531, 17.858], [5.067, 0.77, 18.77], [10.389, 9.518, 22.868], [1.262, 2.517, 21.395], [2.7, 2.518, 22.924], [8.564, 4.625, 18.07], [5.488, 9.86, 15.892], [6.191, 6.044, 19.173], [8.111, 5.841, 15.54], [5.136, 9.514, 22.866], [9.098, 4.262, 22.496], [5.142, 2.514, 22.872], [5.144, 6.018, 22.871], [7.946, 9.514, 22.931], [2.376, 4.267, 21.108], [3.598, 6.044, 18.972], [10.294, 4.09, 18.824], [10.348, 4.263, 20.91], [4.48, 8.134, 15.234], [6.481, 10.281, 11.708], [5.608, 5.326, 13.853], [2.308, 6.388, 14.16], [4.301, 0.06, 16.052], [2.46, 5.39, 13.139], [2.586, 7.695, 13.996], [2.705, 1.548, 11.548], [1.026, 7.763, 17.29], [8.078, 5.304, 14.329], [6.09, 7.728, 16.98], [3.428, 4.303, 15.008], [2.251, 9.393, 17.389], [4.399, 2.399, 11.523], [2.588, 9.537, 13.101], [6.404, 7.746, 12.258], [1.078, 4.178, 17.339], [2.311, 2.629, 15.297], [9.158, 9.816, 18.391]]}, "structure_after_r2SCAN": {"cell_angstrom": [10.5, 10.5, 28.0], "elements": "Si Si O O O O Si Si O Si Si Si O O Si O O O O O Si Si Si O Si Si O O Si Si O Si O O O O O Si Si O O O O O O O O O O O Si O Si O O O Si O O O Si O O O O O O O O Si Si O O O O O Hf Hf Hf O O O Hf O O O O O Hf O Hf O Hf O O O O Hf O O Hf O Hf Hf Hf O O Hf Hf O Hf O O O O O Hf O O O O O Hf Hf Hf O Hf O Hf O O O O O O Hf O O O O O Hf O Hf O B B B O O Mg O B O Mg Mg O Mg O O O O", "tags": "111011101000100000101010100111110001000011100110010010100101111001100101112111111212122221212121122212221112112222121112212121122211112222221121111111111111111111", "positions_angstrom": [[1.181, 2.063, 14.086], [8.046, 1.081, 9.058], [1.882, 5.66, 9.338], [2.651, 1.291, 7.065], [4.532, 9.324, 13.196], [8.709, 9.052, 12.045], [5.416, 9.07, 11.885], [8.625, 1.405, 5.956], [8.478, 6.403, 11.649], [2.862, 2.906, 6.996], [1.826, 6.92, 8.349], [10.411, 3.842, 5.906], [4.771, 4.322, 13.172], [6.499, 3.457, 7.229], [7.624, 4.631, 7.273], [4.256, 3.054, 6.074], [7.015, 5.874, 6.449], [8.949, 10.359, 5.533], [4.099, 1.288, 16.602], [7.37, 8.236, 5.408], [8.094, 0.056, 11.801], [3.783, 0.12, 7.103], [2.83, 4.459, 9.76], [3.461, 9.398, 6.072], [7.81, 7.808, 11.512], [7.291, 8.768, 8.614], [8.755, 1.414, 7.599], [7.976, 2.382, 15.388], [8.728, 1.139, 14.666], [7.604, 3.891, 10.075], [8.37, 1.005, 13.067], [4.932, 3.859, 11.556], [2.096, 7.242, 5.203], [6.136, 8.044, 7.724], [7.091, 1.838, 5.47], [0.8, 3.326, 13.113], [9.135, 4.276, 6.819], [0.604, 6.722, 5.69], [6.324, 7.329, 6.26], [3.176, 3.6, 8.454], [3.138, 9.951, 15.342], [10.337, 1.461, 14.741], [7.297, 2.427, 9.492], [7.843, 4.937, 8.837], [9.776, 2.42, 5.324], [7.527, 7.974, 9.945], [1.927, 8.226, 9.339], [1.421, 3.504, 6.489], [3.222, 7.095, 7.525], [8.913, 3.874, 11.029], [3.409, 7.758, 6.047], [8.639, 8.682, 7.655], [9.295, 5.098, 12.009], [4.869, 7.239, 5.538], [4.493, 8.624, 10.61], [10.0, 7.893, 5.425], [8.78, 8.806, 6.006], [2.524, 10.185, 11.003], [7.026, 10.352, 8.862], [6.412, 4.238, 11.073], [1.414, 4.476, 12.201], [6.881, 5.132, 13.563], [1.975, 3.591, 10.902], [5.224, 0.85, 6.878], [3.758, 9.966, 8.564], [9.173, 4.887, 13.606], [4.102, 4.93, 10.601], [0.204, 5.249, 5.069], [0.657, 6.54, 7.307], [3.143, 9.23, 9.872], [5.748, 2.313, 6.357], [8.831, 0.642, 10.439], [0.312, 5.485, 11.666], [6.225, 2.782, 19.024], [7.869, 2.624, 22.676], [8.35, 10.257, 15.44], [7.236, 6.136, 17.115], [4.772, 4.404, 18.509], [4.727, 7.91, 18.496], [2.059, 5.877, 15.17], [6.096, 4.369, 16.909], [2.619, 6.128, 22.67], [10.165, 8.066, 18.519], [10.311, 2.627, 22.619], [3.728, 2.582, 18.714], [7.871, 6.122, 22.671], [2.612, 9.628, 22.674], [10.264, 7.879, 20.662], [9.015, 7.876, 22.249], [1.32, 0.85, 17.128], [6.428, 9.624, 21.149], [1.057, 2.62, 19.048], [9.016, 0.873, 22.251], [0.628, 6.125, 18.933], [7.542, 4.37, 20.859], [1.916, 1.003, 13.139], [6.219, 9.479, 18.948], [3.763, 0.875, 22.249], [5.015, 0.874, 20.664], [7.544, 0.871, 20.863], [2.341, 2.61, 17.212], [5.015, 7.873, 20.662], [3.763, 7.876, 22.246], [3.765, 4.376, 22.25], [-0.06, 0.828, 18.552], [4.933, 6.212, 14.557], [9.178, 2.372, 18.188], [1.179, 6.128, 21.143], [7.372, 9.548, 17.039], [3.472, 7.688, 16.743], [6.429, 6.122, 21.148], [7.543, 7.875, 20.861], [5.015, 4.374, 20.666], [10.266, 0.875, 20.663], [0.978, 9.579, 19.072], [10.312, 6.128, 22.616], [2.08, 6.126, 17.233], [6.724, 0.944, 17.435], [3.501, 4.406, 16.852], [2.293, 7.879, 20.855], [2.294, 0.878, 20.857], [3.756, 9.72, 18.409], [6.428, 2.621, 21.149], [7.454, 2.841, 17.257], [1.176, 9.628, 21.144], [8.401, 7.653, 17.697], [4.992, 0.878, 18.526], [10.307, 9.628, 22.618], [1.18, 2.627, 21.146], [2.618, 2.628, 22.675], [8.484, 4.732, 17.843], [5.412, 9.956, 15.73], [6.108, 6.155, 18.943], [8.092, 6.08, 15.35], [5.054, 9.624, 22.616], [9.016, 4.372, 22.246], [5.06, 2.624, 22.623], [5.061, 6.128, 22.622], [7.864, 9.624, 22.682], [2.294, 4.377, 20.859], [3.518, 6.153, 18.748], [10.216, 4.195, 18.579], [10.266, 4.373, 20.66], [4.458, 8.194, 15.059], [6.476, 10.3, 11.594], [5.573, 5.318, 13.768], [2.286, 6.462, 13.97], [4.223, 0.159, 15.834], [2.453, 5.466, 12.952], [2.596, 7.761, 13.818], [2.692, 1.572, 11.429], [0.921, 7.858, 17.036], [8.055, 5.381, 14.22], [5.996, 7.816, 16.743], [3.38, 4.383, 14.833], [2.163, 9.489, 17.142], [4.391, 2.396, 11.41], [2.571, 9.667, 13.107], [6.377, 7.798, 12.27], [0.996, 4.284, 17.103], [2.251, 2.732, 15.118], [9.095, 9.928, 18.137]]}, "run_times": ["melt and quench of 2 cells with the learned potential PET-MAD, 64 runs (162 atoms): 2,674 to 4,575 s each on 4 vCPUs (AMD EPYC, Intel Xeon).", "r²SCAN relaxation, 128 runs (162 atoms): 99 to 1,332 s each on 16 vCPUs (AMD EPYC, Intel Xeon).", "HSE06 single point, 4 runs (162 atoms): 365 to 832 s each on 16 vCPUs (AMD EPYC, Intel Xeon)."]}